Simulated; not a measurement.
{"formula": "Mn4Nb2O9", "space_group": "P-3c1", "property": "permittivity and refractive index", "units": {}, "notes": ["The starting structure is a measured one from the Crystallography Open Database, with 30 atoms in the primitive cell.", "The ground states with a U are in r²SCAN+U (U = 1.7 eV on Mn) and PBE+U (U = 3.9 eV on Mn).", "Each ground state has the lowest of a few collinear magnetic orders, which needn't be the real crystal's.", "A method without structure_from relaxed the crystal itself. Its time sums all of its runs on this crystal, with any search of magnetic orders. A method with structure_from starts from that ground state, whose runs its time leaves out, and so does one with relaxed_again_from, which then relaxes the crystal by its own method. Runs on elements and free atoms, which many crystals share, are mostly left out too. Machines differ, so like runs' times can differ severalfold. K-points are counted before symmetry."], "caution": "Some of these results are doubtful; see the notes after them.", "calculated": {"the local density approximation": [{"method": "LDA", "program": "dft", "structure_from": "LDA", "calculation": "the dielectric response", "magnetic_order_of_its_ground_state": "antiferromagnetic", "qualified_as": {"refractive index": "of the electrons alone, at long wavelengths", "birefringence": "of the electrons alone, at long wavelengths; in size"}, "caution": "Some of these results are doubtful; see the notes after them.", "values": {"static permittivity": 28.8, "electronic permittivity": 13.0, "refractive index": 3.61, "birefringence": 0.185}, "details": {"static permittivity": "a mean over directions, with 27 along a and 32.2 along c of the calculated P-3c1 cell", "electronic permittivity": "a mean over directions, with 13.5 along a and 12.1 along c of the calculated P-3c1 cell", "refractive index": "a mean over directions, with 3.67 along a and 3.48 along c of the calculated P-3c1 cell"}, "vCPU_hours": 17, "longest_run": "LDA DFPT Γ-point phonons, permittivity and Born charges with their ground state (30 atoms, 72 k-points, 400-point k-mesh for the field's response in a reduced basis, spin-polarised): 62 min on 16 vCPUs (AMD EPYC)", "notes_on_the_results": {"notes": ["In LDA, whose gaps are usually too narrow, the least direct gap is only 0.87 eV, so the index and the figures that follow from it may be too large."]}}], "GGAs": [{"method": "BLYP", "program": "dft", "structure_from": "BLYP", "calculation": "the dielectric response", "magnetic_order_of_its_ground_state": "antiferromagnetic", "qualified_as": {"refractive index": "of the electrons alone, at long wavelengths", "birefringence": "of the electrons alone, at long wavelengths; in size"}, "caution": "Some of these results are doubtful; see the notes after them.", "values": {"static permittivity": 27.1, "electronic permittivity": 7.38, "refractive index": 2.72, "birefringence": 0.162}, "details": {"static permittivity": "a mean over directions, with 25.5 along a and 30.3 along c of the calculated P-3c1 cell", "electronic permittivity": "a mean over directions, with 7.67 along a and 6.8 along c of the calculated P-3c1 cell", "refractive index": "a mean over directions, with 2.77 along a and 2.61 along c of the calculated P-3c1 cell"}, "vCPU_hours": 9.3, "longest_run": "BLYP DFPT Γ-point phonons, permittivity and Born charges with their ground state (30 atoms, 72 k-points, 72-point k-mesh for the field's response in a reduced basis, spin-polarised): 35 min on 16 vCPUs (AMD EPYC)", "notes_on_the_results": {"notes": ["In BLYP, whose gaps are usually too narrow, the least direct gap is only 1.42 eV, so the index and the figures that follow from it may be too large."]}}, {"method": "PBE", "program": "dft", "structure_from": "PBE", "calculation": "the dielectric response", "magnetic_order_of_its_ground_state": "antiferromagnetic", "qualified_as": {"refractive index": "of the electrons alone, at long wavelengths", "birefringence": "of the electrons alone, at long wavelengths; in size"}, "caution": "Some of these results are doubtful; see the notes after them.", "values": {"static permittivity": 25.8, "electronic permittivity": 7.64, "refractive index": 2.76, "birefringence": 0.152}, "details": {"static permittivity": "a mean over directions, with 24.3 along a and 28.9 along c of the calculated P-3c1 cell", "electronic permittivity": "a mean over directions, with 7.92 along a and 7.09 along c of the calculated P-3c1 cell", "refractive index": "a mean over directions, with 2.81 along a and 2.66 along c of the calculated P-3c1 cell"}, "vCPU_hours": 9.5, "longest_run": "PBE DFPT Γ-point phonons, permittivity and Born charges with their ground state (30 atoms, 72 k-points, 72-point k-mesh for the field's response in a reduced basis, spin-polarised): 35 min on 16 vCPUs (AMD EPYC)", "notes_on_the_results": {"notes": ["In PBE, whose gaps are usually too narrow, the least direct gap is only 1.44 eV, so the index and the figures that follow from it may be too large."]}}, {"method": "PBEsol", "program": "dft", "structure_from": "PBEsol", "calculation": "the dielectric response", "magnetic_order_of_its_ground_state": "antiferromagnetic", "qualified_as": {"refractive index": "of the electrons alone, at long wavelengths", "birefringence": "of the electrons alone, at long wavelengths; in size"}, "caution": "Some of these results are doubtful; see the notes after them.", "values": {"static permittivity": 25.4, "electronic permittivity": 9.16, "refractive index": 3.03, "birefringence": 0.159}, "details": {"static permittivity": "a mean over directions, with 23.9 along a and 28.4 along c of the calculated P-3c1 cell", "electronic permittivity": "a mean over directions, with 9.48 along a and 8.52 along c of the calculated P-3c1 cell", "refractive index": "a mean over directions, with 3.08 along a and 2.92 along c of the calculated P-3c1 cell"}, "vCPU_hours": 12, "longest_run": "PBEsol DFPT Γ-point phonons, permittivity and Born charges with their ground state (30 atoms, 72 k-points, 400-point k-mesh for the field's response in a reduced basis, spin-polarised): 44 min on 16 vCPUs (AMD EPYC)", "notes_on_the_results": {"notes": ["In PBEsol, whose gaps are usually too narrow, the least direct gap is only 1.22 eV, so the index and the figures that follow from it may be too large."]}}, {"method": "revPBE", "program": "dft", "structure_from": "revPBE", "calculation": "the dielectric response", "magnetic_order_of_its_ground_state": "antiferromagnetic", "qualified_as": {"refractive index": "of the electrons alone, at long wavelengths", "birefringence": "of the electrons alone, at long wavelengths; in size"}, "values": {"static permittivity": 26.9, "electronic permittivity": 6.91, "refractive index": 2.63, "birefringence": 0.144}, "details": {"static permittivity": "a mean over directions, with 25.1 along a and 30.3 along c of the calculated P-3c1 cell", "electronic permittivity": "a mean over directions, with 7.16 along a and 6.41 along c of the calculated P-3c1 cell", "refractive index": "a mean over directions, with 2.68 along a and 2.53 along c of the calculated P-3c1 cell"}, "vCPU_hours": 8.8, "longest_run": "revPBE DFPT Γ-point phonons, permittivity and Born charges with their ground state (30 atoms, 50 k-points, 72-point k-mesh for the field's response in a reduced basis, spin-polarised): 33 min on 16 vCPUs (AMD EPYC)"}, {"method": "RPBE", "program": "dft", "structure_from": "RPBE", "calculation": "the dielectric response", "magnetic_order_of_its_ground_state": "antiferromagnetic", "qualified_as": {"refractive index": "of the electrons alone, at long wavelengths", "birefringence": "of the electrons alone, at long wavelengths; in size"}, "values": {"static permittivity": 27.3, "electronic permittivity": 6.73, "refractive index": 2.59, "birefringence": 0.142}, "details": {"static permittivity": "a mean over directions, with 25.6 along a and 30.9 along c of the calculated P-3c1 cell", "electronic permittivity": "a mean over directions, with 6.97 along a and 6.24 along c of the calculated P-3c1 cell", "refractive index": "a mean over directions, with 2.64 along a and 2.5 along c of the calculated P-3c1 cell"}, "vCPU_hours": 19, "longest_run": "RPBE DFPT Γ-point phonons, permittivity and Born charges with their ground state (30 atoms, 50 k-points, 72-point k-mesh for the field's response in a reduced basis, spin-polarised): 72 min on 16 vCPUs (AMD EPYC)"}], "GGAs with dispersion forces": [{"method": "PBE+D3", "program": "dft", "structure_from": "PBE+D3", "calculation": "the dielectric response", "magnetic_order_of_its_ground_state": "antiferromagnetic", "qualified_as": {"refractive index": "of the electrons alone, at long wavelengths", "birefringence": "of the electrons alone, at long wavelengths; in size"}, "caution": "Some of these results are doubtful; see the notes after them.", "values": {"static permittivity": 24.8, "electronic permittivity": 7.6, "refractive index": 2.76, "birefringence": 0.19}, "details": {"static permittivity": "a mean over directions, with 23.2 along a and 28 along c of the calculated P-3c1 cell", "electronic permittivity": "a mean over directions, with 7.95 along a and 6.91 along c of the calculated P-3c1 cell", "refractive index": "a mean over directions, with 2.82 along a and 2.63 along c of the calculated P-3c1 cell"}, "vCPU_hours": 11, "longest_run": "PBE+D3 DFPT Γ-point phonons, permittivity and Born charges with their ground state (30 atoms, 50 k-points, 72-point k-mesh for the field's response in a reduced basis, spin-polarised): 40 min on 16 vCPUs (AMD EPYC)"}, {"method": "revPBE+D3", "program": "dft", "structure_from": "revPBE+D3", "calculation": "the dielectric response", "magnetic_order_of_its_ground_state": "antiferromagnetic", "qualified_as": {"refractive index": "of the electrons alone, at long wavelengths", "birefringence": "of the electrons alone, at long wavelengths; in size"}, "caution": "Some of these results are doubtful; see the notes after them.", "values": {"static permittivity": 24.1, "electronic permittivity": 7.35, "refractive index": 2.71, "birefringence": 0.186}, "details": {"static permittivity": "a mean over directions, with 22.5 along a and 27.3 along c of the calculated P-3c1 cell", "electronic permittivity": "a mean over directions, with 7.68 along a and 6.68 along c of the calculated P-3c1 cell", "refractive index": "a mean over directions, with 2.77 along a and 2.59 along c of the calculated P-3c1 cell"}, "vCPU_hours": 10, "longest_run": "revPBE+D3 DFPT Γ-point phonons, permittivity and Born charges with their ground state (30 atoms, 50 k-points, 72-point k-mesh for the field's response in a reduced basis, spin-polarised): 39 min on 16 vCPUs (AMD EPYC)"}], "meta-GGAs": [{"method": "r²SCAN+D3, with HSE06's ε∞", "program": "dft", "structure_from": "r²SCAN+D3", "calculation": "the dielectric response", "magnetic_order_of_its_ground_state": "antiferromagnetic", "caution": "Some of these results are doubtful; see the notes after them.", "values": {"static permittivity": 18.9}, "details": {"static permittivity": "a mean over directions, with 17.6 along a and 21.4 along c of the calculated P-3c1 cell"}, "vCPU_hours": 29, "longest_run": "HSE06 DFPT permittivity and Born charges with their ground state (30 atoms, 36 k-points, spin-polarised): 23 min on 32 vCPUs (Intel Xeon)", "time_is_shared_with": ["HSE06"]}, {"method": "r²SCAN+D4, with HSE06's ε∞", "program": "dft", "structure_from": "r²SCAN+D4", "calculation": "the dielectric response", "magnetic_order_of_its_ground_state": "antiferromagnetic", "values": {"static permittivity": 18.6}, "details": {"static permittivity": "a mean over directions, with 17.5 along a and 20.7 along c of the calculated P-3c1 cell"}, "vCPU_hours": 28, "longest_run": "HSE06 DFPT permittivity and Born charges with their ground state (30 atoms, 36 k-points, spin-polarised): 16 min on 32 vCPUs (Intel Xeon)", "time_is_shared_with": ["HSE06"]}, {"method": "r²SCAN+rVV10, with HSE06's ε∞", "program": "dft", "structure_from": "r²SCAN+rVV10", "calculation": "the dielectric response", "magnetic_order_of_its_ground_state": "antiferromagnetic", "values": {"static permittivity": 18.2}, "details": {"static permittivity": "a mean over directions, with 17.2 along a and 20.3 along c of the calculated P-3c1 cell"}, "vCPU_hours": 39, "longest_run": "r²SCAN+rVV10 finite-difference Γ-point phonons with their ground state (30 atoms, 50 k-points, spin-polarised): 47 min on 16 vCPUs (Intel Xeon)", "time_is_shared_with": ["HSE06"]}, {"method": "r²SCAN, with HSE06's ε∞", "program": "dft", "structure_from": "r²SCAN", "calculation": "the dielectric response", "magnetic_order_of_its_ground_state": "antiferromagnetic", "values": {"static permittivity": 18.8}, "details": {"static permittivity": "a mean over directions, with 17.7 along a and 20.9 along c of the calculated P-3c1 cell"}, "vCPU_hours": 28, "longest_run": "r²SCAN finite-difference Γ-point phonons with their ground state (30 atoms, 50 k-points, spin-polarised): 15 min on 16 vCPUs (AMD EPYC)", "time_is_shared_with": ["HSE06"]}], "functionals with a Hubbard U": [{"method": "PBE+U", "program": "dft", "structure_from": "PBE+U", "calculation": "the dielectric response", "magnetic_order_of_its_ground_state": "antiferromagnetic", "qualified_as": {"refractive index": "of the electrons alone, at long wavelengths", "birefringence": "of the electrons alone, at long wavelengths; in size"}, "values": {"static permittivity": 20.6, "electronic permittivity": 5.05, "refractive index": 2.25, "birefringence": 0.074}, "details": {"static permittivity": "a mean over directions, with 19.5 along a and 22.8 along c of the calculated P-3c1 cell", "electronic permittivity": "a mean over directions, with 5.16 along a and 4.83 along c of the calculated P-3c1 cell", "refractive index": "a mean over directions, with 2.27 along a and 2.2 along c of the calculated P-3c1 cell"}, "vCPU_hours": 6.4, "longest_run": "PBE+U DFPT Γ-point phonons, permittivity and Born charges with their ground state (30 atoms, 50 k-points, 72-point k-mesh for the field's response in a reduced basis, spin-polarised): 24 min on 16 vCPUs (AMD EPYC)"}, {"method": "r²SCAN+U, with HSE06's ε∞", "program": "dft", "structure_from": "r²SCAN+U", "calculation": "the dielectric response", "magnetic_order_of_its_ground_state": "antiferromagnetic", "values": {"static permittivity": 17.9}, "details": {"static permittivity": "a mean over directions, with 17 along a and 19.7 along c of the calculated P-3c1 cell"}, "vCPU_hours": 27, "longest_run": "HSE06 DFPT permittivity and Born charges with their ground state (30 atoms, 36 k-points, spin-polarised): 15 min on 32 vCPUs (Intel Xeon)", "time_is_shared_with": ["HSE06"]}], "hybrid functionals": [{"method": "B3LYP", "program": "dft", "structure_from": "B3LYP", "calculation": "the dielectric response", "magnetic_order_of_its_ground_state": "antiferromagnetic", "qualified_as": {"refractive index": "of the electrons alone, at long wavelengths", "birefringence": "of the electrons alone, at long wavelengths; in size"}, "values": {"static permittivity": 20.3, "electronic permittivity": 4.68, "refractive index": 2.16, "birefringence": 0.0851}, "details": {"static permittivity": "a mean over directions, with 19.3 along a and 22.1 along c of the calculated P-3c1 cell", "electronic permittivity": "a mean over directions, with 4.8 along a and 4.43 along c of the calculated P-3c1 cell", "refractive index": "a mean over directions, with 2.19 along a and 2.11 along c of the calculated P-3c1 cell"}, "vCPU_hours": 28, "longest_run": "B3LYP DFPT Γ-point phonons with their ground state (30 atoms, 9 k-points, spin-polarised): 30 min on 32 vCPUs (Intel Xeon)"}, {"method": "HSE06", "program": "dft", "structure_from": "r²SCAN+U", "calculation": "the dielectric response", "magnetic_order_of_its_ground_state": "antiferromagnetic", "qualified_as": {"electronic permittivity": "on the structure from r²SCAN+U", "refractive index": "on the structure from r²SCAN+U, of the electrons alone, at long wavelengths", "birefringence": "on the structure from r²SCAN+U, of the electrons alone, at long wavelengths; in size"}, "values": {"electronic permittivity": 4.62, "refractive index": 2.15, "birefringence": 0.0763}, "details": {"electronic permittivity": "a mean over directions, with 4.73 along a and 4.4 along c of the calculated P-3c1 cell", "refractive index": "a mean over directions, with 2.17 along a and 2.1 along c of the calculated P-3c1 cell"}, "vCPU_hours": 8.6, "longest_run": "HSE06 DFPT permittivity and Born charges with their ground state (30 atoms, 36 k-points, spin-polarised): 15 min on 32 vCPUs (Intel Xeon)", "time_is_shared_with": ["r²SCAN+U, with HSE06's ε∞"]}, {"method": "HSE06", "program": "dft", "structure_from": "HSE06", "calculation": "the dielectric response", "magnetic_order_of_its_ground_state": "antiferromagnetic", "qualified_as": {"refractive index": "of the electrons alone, at long wavelengths", "birefringence": "of the electrons alone, at long wavelengths; in size"}, "values": {"static permittivity": 18.6, "electronic permittivity": 4.57, "refractive index": 2.14, "birefringence": 0.0753}, "details": {"static permittivity": "a mean over directions, with 17.8 along a and 20.2 along c of the calculated P-3c1 cell", "electronic permittivity": "a mean over directions, with 4.67 along a and 4.36 along c of the calculated P-3c1 cell", "refractive index": "a mean over directions, with 2.16 along a and 2.09 along c of the calculated P-3c1 cell"}, "vCPU_hours": 131, "longest_run": "HSE06 DFPT Γ-point phonons with their ground state (30 atoms, 36 k-points, spin-polarised): 3.8 h on 32 vCPUs (Intel Xeon)"}, {"method": "HSE06", "program": "dft", "structure_from": "r²SCAN", "calculation": "the dielectric response", "magnetic_order_of_its_ground_state": "antiferromagnetic", "qualified_as": {"electronic permittivity": "on the structure from r²SCAN", "refractive index": "on the structure from r²SCAN, of the electrons alone, at long wavelengths", "birefringence": "on the structure from r²SCAN, of the electrons alone, at long wavelengths; in size"}, "values": {"electronic permittivity": 4.73, "refractive index": 2.17, "birefringence": 0.0775}, "details": {"electronic permittivity": "a mean over directions, with 4.84 along a and 4.51 along c of the calculated P-3c1 cell", "refractive index": "a mean over directions, with 2.2 along a and 2.12 along c of the calculated P-3c1 cell"}, "vCPU_hours": 8.2, "longest_run": "HSE06 DFPT permittivity and Born charges with their ground state (30 atoms, 36 k-points, spin-polarised): 14 min on 32 vCPUs (AMD EPYC)", "time_is_shared_with": ["r²SCAN, with HSE06's ε∞"]}, {"method": "HSE06", "program": "dft", "structure_from": "r²SCAN+rVV10", "calculation": "the dielectric response", "magnetic_order_of_its_ground_state": "antiferromagnetic", "qualified_as": {"electronic permittivity": "on the structure from r²SCAN+rVV10", "refractive index": "on the structure from r²SCAN+rVV10, of the electrons alone, at long wavelengths", "birefringence": "on the structure from r²SCAN+rVV10, of the electrons alone, at long wavelengths; in size"}, "values": {"electronic permittivity": 4.78, "refractive index": 2.19, "birefringence": 0.0802}, "details": {"electronic permittivity": "a mean over directions, with 4.9 along a and 4.55 along c of the calculated P-3c1 cell", "refractive index": "a mean over directions, with 2.21 along a and 2.13 along c of the calculated P-3c1 cell"}, "vCPU_hours": 8.4, "longest_run": "HSE06 DFPT permittivity and Born charges with their ground state (30 atoms, 36 k-points, spin-polarised): 15 min on 32 vCPUs (Intel Xeon)", "time_is_shared_with": ["r²SCAN+rVV10, with HSE06's ε∞"]}, {"method": "HSE06", "program": "dft", "structure_from": "r²SCAN+D3", "calculation": "the dielectric response", "magnetic_order_of_its_ground_state": "antiferromagnetic", "qualified_as": {"electronic permittivity": "on the structure from r²SCAN+D3", "refractive index": "on the structure from r²SCAN+D3, of the electrons alone, at long wavelengths", "birefringence": "on the structure from r²SCAN+D3, of the electrons alone, at long wavelengths; in size"}, "values": {"electronic permittivity": 4.69, "refractive index": 2.17, "birefringence": 0.0933}, "details": {"electronic permittivity": "a mean over directions, with 4.83 along a and 4.42 along c of the calculated P-3c1 cell", "refractive index": "a mean over directions, with 2.2 along a and 2.1 along c of the calculated P-3c1 cell"}, "vCPU_hours": 13, "longest_run": "HSE06 DFPT permittivity and Born charges with their ground state (30 atoms, 36 k-points, spin-polarised): 23 min on 32 vCPUs (Intel Xeon)", "time_is_shared_with": ["r²SCAN+D3, with HSE06's ε∞"]}, {"method": "HSE06", "program": "dft", "structure_from": "r²SCAN+D4", "calculation": "the dielectric response", "magnetic_order_of_its_ground_state": "antiferromagnetic", "qualified_as": {"electronic permittivity": "on the structure from r²SCAN+D4", "refractive index": "on the structure from r²SCAN+D4, of the electrons alone, at long wavelengths", "birefringence": "on the structure from r²SCAN+D4, of the electrons alone, at long wavelengths; in size"}, "values": {"electronic permittivity": 4.75, "refractive index": 2.18, "birefringence": 0.08}, "details": {"electronic permittivity": "a mean over directions, with 4.87 along a and 4.52 along c of the calculated P-3c1 cell", "refractive index": "a mean over directions, with 2.21 along a and 2.13 along c of the calculated P-3c1 cell"}, "vCPU_hours": 8.7, "longest_run": "HSE06 DFPT permittivity and Born charges with their ground state (30 atoms, 36 k-points, spin-polarised): 16 min on 32 vCPUs (Intel Xeon)", "time_is_shared_with": ["r²SCAN+D4, with HSE06's ε∞"]}, {"method": "HSE06+D3", "program": "dft", "structure_from": "HSE06+D3", "calculation": "the dielectric response", "magnetic_order_of_its_ground_state": "antiferromagnetic", "qualified_as": {"refractive index": "of the electrons alone, at long wavelengths", "birefringence": "of the electrons alone, at long wavelengths; in size"}, "caution": "Some of these results are doubtful; see the notes after them.", "values": {"static permittivity": 17.4, "electronic permittivity": 4.64, "refractive index": 2.16, "birefringence": 0.0792}, "details": {"static permittivity": "a mean over directions, with 16.6 along a and 18.9 along c of the calculated P-3c1 cell", "electronic permittivity": "a mean over directions, with 4.76 along a and 4.42 along c of the calculated P-3c1 cell", "refractive index": "a mean over directions, with 2.18 along a and 2.1 along c of the calculated P-3c1 cell"}, "vCPU_hours": 91, "longest_run": "HSE06+D3 DFPT Γ-point phonons with their ground state (30 atoms, 36 k-points, spin-polarised): 2.6 h on 32 vCPUs (Intel Xeon)"}, {"method": "HSEsol", "program": "dft", "structure_from": "HSEsol", "calculation": "the dielectric response", "magnetic_order_of_its_ground_state": "antiferromagnetic", "qualified_as": {"refractive index": "of the electrons alone, at long wavelengths", "birefringence": "of the electrons alone, at long wavelengths; in size"}, "values": {"static permittivity": 17.7, "electronic permittivity": 4.73, "refractive index": 2.17, "birefringence": 0.08}, "details": {"static permittivity": "a mean over directions, with 17 along a and 19.1 along c of the calculated P-3c1 cell", "electronic permittivity": "a mean over directions, with 4.84 along a and 4.49 along c of the calculated P-3c1 cell", "refractive index": "a mean over directions, with 2.2 along a and 2.12 along c of the calculated P-3c1 cell"}, "vCPU_hours": 78, "longest_run": "HSEsol DFPT Γ-point phonons with their ground state (30 atoms, 36 k-points, spin-polarised): 2.2 h on 32 vCPUs (AMD EPYC)"}, {"method": "PBE0", "program": "dft", "structure_from": "PBE0", "calculation": "the dielectric response", "magnetic_order_of_its_ground_state": "antiferromagnetic", "qualified_as": {"refractive index": "of the electrons alone, at long wavelengths", "birefringence": "of the electrons alone, at long wavelengths; in size"}, "values": {"static permittivity": 18.5, "electronic permittivity": 4.53, "refractive index": 2.13, "birefringence": 0.0761}, "details": {"static permittivity": "a mean over directions, with 17.7 along a and 20.1 along c of the calculated P-3c1 cell", "electronic permittivity": "a mean over directions, with 4.64 along a and 4.31 along c of the calculated P-3c1 cell", "refractive index": "a mean over directions, with 2.15 along a and 2.08 along c of the calculated P-3c1 cell"}, "vCPU_hours": 124, "longest_run": "PBE0 DFPT Γ-point phonons with their ground state (30 atoms, 36 k-points, spin-polarised): 3.4 h on 32 vCPUs (Intel Xeon)"}]}, "without_a_value": [{"methods": ["the dielectric response, on r²SCANh"], "why": "It ran, and gave no value of this that we count. Its report says: A magnet's response isn't set up here in r²SCANh."}, {"methods": ["the dielectric response, on r²SCAN0"], "why": "It ran, and gave no value of this that we count. Its report says: A magnet's response isn't set up here in r²SCAN0."}], "notes_on_the_results": {"notes_on_several_methods": [{"methods": ["PBE+D3", "revPBE+D3", "r²SCAN+D3, with HSE06's ε∞", "HSE06, on the structure from r²SCAN+D3", "HSE06+D3"], "note": "D3's coefficients change steeply with this crystal's size, which may have given it a false cell, energy, modulus or magnetic order."}]}}